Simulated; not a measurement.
{"molecule": "Ga(NCO)2", "what": "The cross section and rate for the ionisation of bis(isocyanato)gallium by electrons, with its polarisability, in the gas", "formula": "C2GaN2O2", "ligands": {"NCO": "isocyanato"}, "about": "Each species is calculated as one molecule in vacuum, in its lowest form found. Molecules are chosen to fill series, and some have never been made.", "series": ["The ions of M(NCO)2, in the gas", "The ions of GaX2, in the gas", "The ions of GaMe₂₋ₙ(NCO)ₙ, in the gas", "The ions of Ga(NCO)ₙ, in the gas"], "method": {"structure": "The lowest form found of the neutral, a doublet, from starts that the learned potential OrbMol-v2 proposed. It was relaxed in ωB97X-D3(BJ), in PySCF.", "cross_section": "The binary-encounter-Bethe (BEB) model of Kim and Rudd (Phys. Rev. A 50, 3954), a formula with no fitted constant, on the binding and kinetic energies of Hartree–Fock orbitals from PySCF 2.15.1. Those are in def2-TZVP. The level with the largest share (99%) of the orbital that ωB97X-D3(BJ)'s ion lacks is moved to ωB97M-V's vertical ionisation energy, as is any that lies above that, and the others keep Hartree–Fock's energies, which are often too deep. The rates depend strongly on those levels, so they're rougher than the peak. It's the total over all the ions that a collision gives, but leaves out excitation followed by autoionisation. Orbitals of like energies are listed together. Atoms beyond Ne have that basis uncontracted, and SBKJC core potentials, after Huo and Kim (Chem. Phys. Lett. 319, 576). Ionisation from those cores is left out.", "on_G₀W₀'s_levels": "The same sum, on ωB97X-D3(BJ)'s orbitals in that basis, with their binding energies from PySCF's G₀W₀ (density-fitted, by analytic continuation), and with no level moved. Each estimates a band of the photoelectron spectrum, without spin–orbit coupling, though beyond about 20 eV a real band often breaks up into satellites. Levels that DFT puts deeper than 40 eV only keep DFT's energies, and are marked so. A level's make-up is Löwdin's, in the free atoms' orbitals. Each spin has levels of its own, which only roughly stand for the ion's multiplets.", "dipole_and_polarisability": "ωB97M-V without its VV10 term, in PySCF, with all electrons in x2c-TZVPPall and diffuse functions. The polarisability is the electronic part alone, from the dipole in small static fields."}, "checks_against_measurements": ["On 13 measured peak cross sections of main-group molecules (etchants, CO2 and halides of Si, Ga, Ge and Sn), BEB on Hartree–Fock's levels is off by a mean of 1.54 Å² (20.6%), and it misses the limits that were set beforehand (20% in values, 50% in their differences, and 85% of those with the right sign). Its mean signed error is -9.8%, and its largest is 3.71 Å². Its differences between related molecules are 38% off, and 10 of the 11 that are clearly not zero have the right sign. On those 13, BEB on G₀W₀'s levels is off by 22.7%, and misses the limits too. On 7 more (alcohols, oxides of nitrogen and C2H2), which are too few to judge, the two are off by 12.5% and 20.6%, or 16.1% and 19.5% with a rough value for SiMe4.", "The rates, and the cross sections away from the peak, aren't checked.", "On 240 measured photoelectron bands up to 20 eV, of 50 small closed-shell molecules with no metal (matched in order), G₀W₀ is off by a mean of 0.24 eV (1.6%) and at most 1.0 eV, which passes the limit of 3% that was set beforehand. On 58 measured first bands of closed shells, many with heavy atoms, G₀W₀ is off by a mean of 0.15 eV (1.3%) and at most 0.5 eV, which passes the limit of 3% that was set beforehand. Radicals' aren't checked.", "On 16 measured polarisabilities (of hydrides, halides, three metallocenes and OsO4), ωB97M-V is off by a mean of 0.31 Å³ (3.6%), which passes the limit of 6% that was set beforehand, as do its trends. It had no case like this one, so this counts as unchecked."], "vertical_ionisation_energy_eV": {"ωB97M-V": 9.13, "PBE0-D3(BJ)": 9.06, "r²SCAN-D4": 9.02, "B2GP-PLYP-D3(BJ)": 9.02, "CCSD(T)": 9.06}, "Hartree–Fock_orbitals_[binding_eV,kinetic_eV,electrons]": [[9.9, 35.8, 1, "moved to the ionisation energy"], [12.1, 51.4, 2], [12.5, 49.2, 2], [12.7, 49.8, 3], [13.6, 44.0, 1], [17.4, 53.9, 2], [17.7, 47.0, 6], [18.0, 56.2, 1], [18.5, 57.2, 1], [19.6, 63.6, 2], [20.3, 71.8, 2], [21.0, 56.1, 1], [21.5, 52.6, 1], [33.1, 209.5, 2], [33.1, 236.1, 2], [33.7, 349.5, 6], [34.4, 197.4, 2], [34.6, 178.9, 2], [39.9, 75.1, 4], [124.9, 166.7, 6], [180.8, 88.6, 2], [310.3, 435.9, 4], [424.1, 601.8, 4], [560.9, 794.4, 4]], "BEB_cross_section_Å²": {"10 eV": 0.0659, "12 eV": 0.223, "15 eV": 1.0, "20 eV": 2.64, "30 eV": 5.88, "50 eV": 9.03, "70 eV": 10.1, "100 eV": 10.4, "200 eV": 9.03, "500 eV": 5.8, "1000 eV": 3.68}, "its_peak": {"eV": 94, "Å²": 10.4}, "BEB_rate_coefficient_for_Maxwellian_electrons_m³_per_s": {"kT = 2 eV": {"value": 1.7e-16, "with_the_methods'_highest_and_lowest_ionisation_energies": [1.7e-16, 1.8e-16]}, "kT = 3 eV": {"value": 1.4e-15, "with_the_methods'_highest_and_lowest_ionisation_energies": [1.4e-15, 1.5e-15]}, "kT = 5 eV": {"value": 1e-14, "with_the_methods'_highest_and_lowest_ionisation_energies": [1e-14, 1e-14]}, "kT = 10 eV": {"value": 5.8e-14, "with_the_methods'_highest_and_lowest_ionisation_energies": [5.8e-14, 5.9e-14]}}, "on_G₀W₀'s_levels": {"G₀W₀_levels_[binding_eV,kinetic_eV,electrons,make-up]": [[9.3, 41.5, 1, "37% Ga 4s, 23% N 2p"], [11.3, 54.9, 3, "58% N 2p, 37% O 2p"], [11.8, 52.4, 4, "53% N 2p, 37% O 2p"], [12.4, 47.0, 1, "38% N 2p, 30% O 2p"], [15.6, 62.7, 2, "38% N 2p, 26% O 2p"], [16.0, 46.9, 6, "42% O 2p, 37% C 2p"], [16.4, 53.6, 2, "32% O 2p, 30% N 2p"], [17.3, 69.1, 2, "64% O 2p"], [17.8, 74.3, 2, "53% O 2p, 20% O 2s"], [18.8, 51.4, 2, "48% N 2p, 22% Ga 4s"], [27.7, 344.8, 10, "96% Ga 3d"], [29.0, 75.2, 4, "44% N 2s, 25% C 2p"], [34.1, 76.3, 4, "55% O 2s"], [106.7, 165.6, 6, "100% Ga 3p", "DFT's"], [157.5, 87.9, 2, "99% Ga 3s", "DFT's"], [283.5, 435.2, 4, "99% C 1s", "DFT's"], [392.9, 601.3, 4, "100% N 1s", "DFT's"], [524.3, 793.7, 4, "100% O 1s", "DFT's"]], "BEB_cross_section_Å²": {"10 eV": 0.0487, "12 eV": 0.286, "15 eV": 1.28, "20 eV": 3.47, "30 eV": 7.09, "50 eV": 10.7, "70 eV": 11.9, "100 eV": 12.1, "200 eV": 10.4, "500 eV": 6.62, "1000 eV": 4.19}, "its_peak": {"eV": 90, "Å²": 12.1}, "BEB_rate_coefficient_for_Maxwellian_electrons_m³_per_s": {"kT = 2 eV": 2.1e-16, "kT = 3 eV": 1.8e-15, "kT = 5 eV": 1.3e-14, "kT = 10 eV": 7.1e-14}, "agreement": "Its first level, at 9.27 eV, is 1% above ωB97M-V's vertical ionisation energy. Its peak is 16% above that on Hartree–Fock's levels, and its rate at kT = 3 eV is 27% above theirs."}, "in_ωB97M-V": {"dipole_moment_D": 1.88, "mean_polarisability_Å³": 11.5}, "atoms_in_ωB97X-D3(BJ)_Å": "Ga 0.000 0.000 0.000; O 2.423 -1.820 2.546; C 1.673 -1.078 2.049; N 0.898 -0.274 1.590; O -2.446 2.738 -1.481; C -1.743 2.124 -0.781; N -1.025 1.536 -0.009", "run_times": ["ωB97X-D3(BJ) relaxations of a neutral species, with its vibrations, and its single points in four functionals and with spin–orbit coupling, and its ions at that structure, its Hartree–Fock orbitals and its dipole in small fields, in PySCF (7 atoms): 681 s on 8 vCPUs (AMD EPYC).", "ωB97X-D3(BJ) single points of a neutral and its cation, with the neutral's Hartree–Fock orbitals and G0W0 levels, in PySCF (7 atoms): 144 s on 4 vCPUs (AMD EPYC)."]}